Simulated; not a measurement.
{"formula": "AgCo5S8", "space_group": "F-43m", "property": "lattice thermal conductivity", "of": {"temperature_K": 300}, "method": {"name": "the phonons' Boltzmann equation with three-phonon, four-phonon and isotope scattering but none by electrons or spins, and wave-like tunnelling between branches, on forces from r²SCAN", "program": "The DFT code, phono3py 4.13 and FourPhonon 1.3, with our own scripts for the force constants", "known_error": "In our test on six metals, against the lattice's part in published calculations that have the electrons' scattering, three came within 15% and three were about 2 to 4 times too high, and four carbides and nitrides that we checked for their high values were 4 to 9 times too high."}, "notes": ["The conductivity is a mean over directions, for the perfect lattice as it is at 0 K, whether or not that survives to this temperature.", "The force constants were fitted to the forces in 56 randomly displaced supercells, without the long-range forces of Born charges, which need a gap.", "The forces are those of the ferromagnetic state that was calculated, at 0 K. Heat that the spins carry is left out, and so is their scattering of phonons. That scattering would lower the lattice's part, above all where the spins are disordered.", "In r²SCAN the crystal has no gap, or one of under 0.1 eV. Heat that electrons carry, which is most of a good metal's, is left out, and so is their scattering of phonons. In our test, InAs, InSb and black phosphorus, whose calculated gaps are under 0.1 eV, came within 13% of their measured conductivities. Cu, TiC and θ-TaN came within 15% of the lattice's part in published calculations that have that scattering, but W was 4 times as high. Al was about 2 to 3.5 times as high as published even without it. TiN, HfN, TaC and NbC, which were checked for their high values, were 4 to 9 times as high as published lattice parts.", "The strongest bonds set the cubic forces' share, which says little of a loosely held atom.", "The carriers' medians are weighted by the heat that each mode carries, and that of the free path needn't be the product of the other two. These medians follow whichever modes still carry the heat, so more scattering can raise them.", "Branches are counted from the lowest at each wavevector.", "The phonons' mesh has 729 wavevectors, and a listed mode's share of the heat is that of all its equivalent wavevectors together. The modes nearest Γ also stand for the longer waves that the mesh misses, so their shares, and those of the lowest frequencies, depend on the mesh.", "Tunnelling between branches is in the conductivity, and is left out of the shares of the heat and of the medians.", "The grains' walls are taken to scatter every phonon.", "The crystal is taken as perfectly ordered, and any mixing of its elements on one kind of site, as in a solid solution, would usually lower the conductivity, and greatly if their masses differ widely.", "An element's sites are numbered in the order in which the structure lists them.", "The heat capacity and the diffusivity too are the vibrations' alone.", "The supercells' electrons are smeared by 0.2 eV, which weakens any anomaly that comes from the Fermi surface.", "Wavevectors q are in the reciprocal axes of the conventional cell.", "The remaining notes are on the crystal's structure and ground state.", "Without a U, r²SCAN can turn an insulating sulfide or selenide with moments into a metal, as r²SCAN did GaV₄S₈ in our tests, though most such metals had no gap in HSE06 either.", "r²SCAN can give a metal moments that are too large, or that the real one lacks, and can choose the wrong order."], "caution": "Some of these results are doubtful; see the notes after them.", "values": {"conductivity_W_per_m_K": 15, "isotopically_pure_conductivity_W_per_m_K": 15, "conductivity_in_100_nm_grains_W_per_m_K": 5.7, "frequency_below_which_heat_is_carried_in_100_nm_grains_cm-1": {"50%": 74, "90%": 213}, "percent_of_heat_by_the_lowest_three_branches_in_100_nm_grains": 61, "lattice_thermal_diffusivity_mm2_per_s": 6.3, "isochoric_heat_capacity_MJ_per_m3_K": 2.29, "heat_carriers": {"median_free_path_nm": 170, "median_speed_km_per_s": 2.9, "median_lifetime_ps": 52, "percent_of_heat_capacity_that_carries_half_the_heat": 0.38}, "frequency_below_which_heat_is_carried_cm-1": {"50%": 40, "90%": 151}, "percent_of_heat_by_frequency_cm-1": {"0 to 25": 30, "25 to 50": 27, "50 to 75": 21, "75 to 100": 4, "100 to 125": 4, "125 to 150": 4, "150 to 175": 4, "175 to 200": 1, "200 to 225": 3, "over 225": 3}, "percent_of_heat_by_branch": {"1": 30, "2": 31, "3": 22, "4": 1, "5": 1, "6": 2, "7 to 42": 12}, "modes_that_carry_the_most_heat": [{"branch": 2, "at": "q = (1/9, 1/9, 1/9)", "equivalent_wavevectors": 8, "frequency_cm-1": 20, "speed_km_per_s": 2.9, "lifetime_ps": 460, "percent_of_heat": 10.0}, {"branch": 1, "at": "q = (1/9, 1/9, 1/9)", "equivalent_wavevectors": 8, "frequency_cm-1": 20, "speed_km_per_s": 2.9, "lifetime_ps": 460, "percent_of_heat": 10.0}, {"branch": 3, "at": "q = (1/9, 1/9, 1/9)", "equivalent_wavevectors": 8, "frequency_cm-1": 39, "speed_km_per_s": 5.6, "lifetime_ps": 86, "percent_of_heat": 7.1}, {"branch": 1, "at": "q = (2/9, 0, 0)", "equivalent_wavevectors": 6, "frequency_cm-1": 23, "speed_km_per_s": 3.0, "lifetime_ps": 310, "percent_of_heat": 5.0}, {"branch": 2, "at": "q = (2/9, 0, 0)", "equivalent_wavevectors": 6, "frequency_cm-1": 23, "speed_km_per_s": 3.0, "lifetime_ps": 310, "percent_of_heat": 5.0}, {"branch": 3, "at": "q = (2/9, 0, 0)", "equivalent_wavevectors": 6, "frequency_cm-1": 44, "speed_km_per_s": 5.6, "lifetime_ps": 77, "percent_of_heat": 4.4}, {"branch": 3, "at": "q = (1/3, 1/9, 1/9)", "equivalent_wavevectors": 24, "frequency_cm-1": 71, "speed_km_per_s": 4.9, "lifetime_ps": 24, "percent_of_heat": 3.1}, {"branch": 1, "at": "q = (1/3, 1/9, 1/9)", "equivalent_wavevectors": 24, "frequency_cm-1": 37, "speed_km_per_s": 2.7, "lifetime_ps": 64, "percent_of_heat": 2.7}], "heat_capacity_weighted_anharmonic_linewidth_percent_of_frequency": 0.55, "cubic_forces_at_classical_thermal_displacements_percent_of_harmonic": 16, "four_phonon_percent_of_heat_carrying_phonons_scattering": 5, "tunnelling_percent_of_conductivity": 1}, "structure": {"cell": {"a": 9.583}, "sites": [["Ag", "4a", 0, 0, 0], ["Co", "4c", 0.25, 0.25, 0.25], ["Co", "16e", 0.6262, 0.6262, 0.6262], ["S", "16e", 0.3865, 0.3865, 0.3865], ["S", "16e", 0.8566, 0.8566, 0.8566]], "relaxed_in": "r²SCAN", "starting_structure": "a guess, made by putting other elements into a known structure and scaling its cell"}, "ground_state": {"method": "r²SCAN", "program": "dft", "energy_above_hull_meV_per_atom": 20, "magnetic_order": "ferromagnetic"}, "notes_on_the_results": {"notes": ["Its phonons live so long that scattering by electrons, which is left out, may well dominate. So the conductivity may be several times too high, and fall too fast with temperature.", "The conductivity would be 5% higher without four-phonon scattering, and unchanged in the relaxation-time approximation.", "Our own correction for the longest sound waves, which phono3py's mesh samples poorly, gives 19% of the conductivity.", "By the fitted force constants, the lowest optical mode at Γ is 108 cm⁻¹, with 73% of its kinetic energy on Ag, 14% on S and 13% on Co; and the lowest mode of the waves that double the cell, at L, is 69 cm⁻¹, moving the atoms mostly across the wavevector, with 38% of its kinetic energy on Ag, 31% on S (20% on S2 and 11% on S1) and 31% on Co (29% on Co2). A mode can be low because its atoms are heavy, so these shares needn't show which atom is held most loosely.", "A separate calculation of its harmonic spectrum, by frozen waves, found no imaginary mode at its own wavevectors.", "The remaining notes are on the crystal's structure and ground state.", "The Co ions lie on a symmetry axis and, by a rough count from the net moment, may have their d level partly filled. Uniform strains that split it led to no clearly lower state, but no run started from a Jahn–Teller distortion that alternates from ion to ion. So r²SCAN could have missed a gap that needs such a distortion, or an order of the orbitals or charges."]}, "run_times": {"this_property": ["Drawing of randomly displaced supercells: 1 s on 4 vCPUs (AMD EPYC).", "r²SCAN single point, 60 runs (spin-polarised): from 41 s (42 atoms, 32 k-points) to 4.1 min (70 atoms, 50 k-points) on 16 vCPUs (AMD EPYC), summing to 91 min.", "phono3py and FourPhonon, phonon Boltzmann transport with three-phonon scattering and randomly sampled four-phonon processes, after a fit of force constants to given forces (14 atoms, 729 three-phonon q-points): 1.8 min on 16 vCPUs (AMD EPYC).", "Together these used 25 vCPU-hours."]}}